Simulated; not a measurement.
{"formula": "MgZr4O9", "space_group": "C2/m", "property": "electronic permittivity and Born charges", "method": {"name": "HSE06 perturbation theory, with the ions held, on the structure from r²SCAN", "program": "dft", "known_error": "In our tests of HSE06 on 19 crystals without moments, the electronic permittivity was typically 2% from the measured one, and at worst 35% too low."}, "notes": ["The indices and the reflectance, at normal incidence, hold well below the gap and above the vibrations, and the polarisability is by Clausius and Mossotti's relation. A single permittivity is a mean over directions, and the single index and the reflectance follow from the mean electronic permittivity. The principal indices are listed lowest first, and the birefringence is their spread.", "Tensors have x along a and y in the plane of a and b, and a Born tensor is that of the atom at its site's listed position, with a row for each direction of the field. An element's sites are numbered in the structure's order.", "The structure's stability wasn't tested in HSE06.", "The remaining notes are on the crystal's structure and ground state.", "The gap in r²SCAN is typically 20 to 30% too narrow, by our tests."], "values": {"electronic_permittivity": 4.19, "refractive_index": 2.05, "principal_refractive_indices": [1.984, 2.053, 2.102], "birefringence": 0.118, "reflectance_below_the_gap": 0.118, "electronic_polarisability_Å3_per_formula_unit": 20.3, "electronic_permittivity_tensor": [[3.94, 0, -0.02], [0, 4.42, 0], [-0.02, 0, 4.21]], "born_charges_e": [{"site": "Mg1", "mean": 2.2, "tensor": [[3.1, 0, -0.45], [0, 1.5, 0], [0.11, 0, 2.01]]}, {"site": "Mg2", "mean": 2.22, "tensor": [[2.79, 0, 0.65], [0, 2.21, 0], [0.14, 0, 1.67]]}, {"site": "Zr1", "mean": 4.94, "tensor": [[4.35, 0, -0.35], [0, 5.54, 0], [0.04, 0, 4.94]]}, {"site": "Zr2", "mean": 4.97, "tensor": [[4.31, 0, 0], [0, 5.6, 0], [0.04, 0, 5.0]]}, {"site": "Zr3", "mean": 4.97, "tensor": [[4.3, 0, -0.04], [0, 5.55, 0], [-0.08, 0, 5.07]]}, {"site": "Zr4", "mean": 4.9, "tensor": [[4.23, 0, 0.14], [0, 5.1, 0], [-0.35, 0, 5.36]]}, {"site": "O1", "mean": -2.17, "tensor": [[-3.26, 0, 0.03], [0, -1.63, 0], [0.01, 0, -1.62]]}, {"site": "O2", "mean": -2.38, "tensor": [[-1.95, 0, -0.38], [0, -2.88, 0], [-0.35, 0, -2.33]]}, {"site": "O3", "mean": -2.47, "tensor": [[-2.9, 0, 0.2], [0, -2.26, 0], [0.2, 0, -2.25]]}, {"site": "O4", "mean": -2.47, "tensor": [[-1.39, 0, -0.35], [0, -3.44, 0], [-0.31, 0, -2.58]]}, {"site": "O5", "mean": -2.5, "tensor": [[-2.93, 0, 0.37], [0, -2.12, 0], [0.38, 0, -2.44]]}, {"site": "O6", "mean": -2.48, "tensor": [[-1.39, 0, -0.35], [0, -3.45, 0], [-0.33, 0, -2.6]]}, {"site": "O7", "mean": -2.51, "tensor": [[-2.91, 0, 0.42], [0, -2.16, 0], [0.46, 0, -2.45]]}, {"site": "O8", "mean": -2.54, "tensor": [[-1.36, 0, -0.35], [0, -3.25, 0], [-0.41, 0, -3.0]]}, {"site": "O9", "mean": -2.48, "tensor": [[-2.05, 0, 0.55], [0, -2.47, 0], [0.59, 0, -2.93]]}]}, "structure": {"cell": {"a": 32.286, "b": 3.423, "c": 5.978, "beta": 91.38}, "sites": [["Mg", "2a", 0, 0, 0], ["Mg", "2d", 0, 0.5, 0.5], ["Zr", "4i", 0.0793, 0, 0.679], ["Zr", "4i", 0.1874, 0, 0.3978], ["Zr", "4i", 0.2937, 0, 0.1156], ["Zr", "4i", 0.4003, 0, 0.8212], ["O", "4i", 0.0169, 0, 0.7016], ["O", "4i", 0.0653, 0, 0.0602], ["O", "4i", 0.1226, 0, 0.3966], ["O", "4i", 0.179, 0, 0.7609], ["O", "4i", 0.2289, 0, 0.1201], ["O", "4i", 0.2857, 0, 0.4776], ["O", "4i", 0.3349, 0, 0.8364], ["O", "4i", 0.3946, 0, 0.1773], ["O", "4i", 0.4391, 0, 0.5491]], "relaxed_in": "r²SCAN", "starting_structure": "a calculated one from the Alexandria database"}, "ground_state": {"method": "r²SCAN", "program": "dft", "energy_above_hull_meV_per_atom": 64, "magnetic_order": "none"}, "run_times": {"this_property": ["HSE06 single point (28 atoms, 15 k-points): 22 s on 16 vCPUs (AMD EPYC).", "HSE06 DFPT permittivity and Born charges with their ground state (28 atoms, 15 k-points): 11 min on 16 vCPUs (AMD EPYC).", "Together these used 2.9 vCPU-hours."]}}